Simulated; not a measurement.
{"formula": "AgCu2NbSe4", "space_group": "P-42m", "property": "point defect", "of": {"defect": "W on Nb's site"}, "method": {"name": "HSE06 supercell at one k-point, with the atoms held where r²SCAN+rVV10 left them after a search in PBEsol, and corrected for its size", "program": "VASP 6.6.1, with our DFT code for the band gap and the permittivities, and pydefect 0.10.1 for the correction"}, "notes": ["Charges from +1 to −1 were calculated, in a supercell of 48 atoms whose images lie 10.0 Å apart. There, at one mean-value k-point, away from Γ, VASP relaxed eleven defect structures with PBEsol, and then, with r²SCAN+rVV10, the best at each charge that the defect held. A relaxation stops, often at its first step in the second functional, once it is predicted to gain under 4 meV more in the first or 8 meV in the second, and that gain is counted. One that runs out of steps may have up to 50 meV left. The size correction (after Kumagai and Oba) uses a static permittivity of 6.4 to 7.2 by axis.", "VASP then ran HSE06 on four of the defect's structures and on the perfect cell, with the atoms held. Those are the states that were stable in r²SCAN or might become so, with any other spin that lay lowest in PBEsol but that neither of the two could hold, and the hybrid hasn't tested any other charge. The valence-band top is the perfect cell's highest level, moved by r²SCAN's step from its k-point to the true top, and the gap of 2.0 eV is HSE06's by our DFT code.", "Where W has a partly filled d or f shell, its levels are less sure, since its structures and spins come from semilocal functionals, and a hybrid too can misplace such a shell.", "Only the nearest neighbours are listed, so longer bonds may be left out.", "Spin–orbit coupling is left out, though it is strong in the 5d shell of W, so any level or spin that involves that shell is less sure.", "The remaining notes are on the crystal's structure and ground state.", "r²SCAN+rVV10 puts Cu's and Ag's filled d levels too high, so such a compound's gap is typically 0.6 to 1.1 eV too narrow, and can close."], "caution": "Some of these results are doubtful; see the notes after them.", "structure": {"cell": {"a": 5.649, "c": 6.034}, "sites": [["Ag", "1a", 0, 0, 0], ["Cu", "2f", 0.5, 0, 0.5], ["Nb", "1c", 0, 0, 0.5], ["Se", "4n", 0.2566, 0.2566, 0.274]], "relaxed_in": "r²SCAN+rVV10", "starting_structure": "a calculated one, made by putting other elements into a structure from the Materials Project or the Crystallography Open Database and relaxing it with the learned potential PET-OMat"}, "values": {"host_band_gap_eV": 2.02, "stable_charges": [1, 0], "transition_levels": [{"charges": "+1/0", "above_valence_band_eV": 1.19, "below_conduction_band_eV": 0.83}]}, "ground_state": {"method": "r²SCAN+rVV10", "program": "our DFT code", "energy_above_hull_meV_per_atom": 0, "magnetic_order": "none"}, "notes_on_the_results": {"notes": ["As the Fermi level rises through the gap, the defect's charge goes from +1 to 0. (+1/0) lies 1.19 eV above the valence-band top and 0.83 eV below the conduction-band bottom. No negative state was found to be stable in the gap (though the crossing (0/−1) lies only 0.12 eV inside the conduction band).", "Counting from the valence-band top, the study from r²SCAN+rVV10's energies, in the same gap, has (+1/0) at 1.23 eV; (0/−1) unsettled at 2.01 eV. That study's energy at a charge of 0 isn't plain r²SCAN's, whose self-interaction tends to spread a carrier. The trapped electron's energy is taken from its orbital, as calculated in the same structure without that carrier. Not all of that study's levels are settled.", "At a charge of +1, it has 4 Se at 2.41 Å and 4 Cu at 2.81 Å, where Nb had 4 Se at 2.46 Å and 4 Cu at 2.82 Å. At a charge of 0, with one unpaired electron and 81% of the atoms' spin on one W, it has 4 Se at 2.44 Å and 4 Cu at 2.81 Å, where Nb had 4 Se at 2.46 Å and 4 Cu at 2.82 Å.", "With self-interaction taken out, the study in r²SCAN traps an electron 0.79 eV from the conduction-band bottom, at a charge of 0. Methods can differ by half an eV or more on such a carrier, even on one structure."], "on_the_method": {"known_error": "Twenty donors' levels were 0.13 eV from measured ones on average, but the eight deeper than 0.1 eV were 0.3 off and the worst 1.2."}}, "run_times": {"this_property": ["Our DFT code, r²SCAN single point, 2 runs (8 atoms): 7 s (48 k-points) and 19 s (192 k-points) on 4 vCPUs (AMD EPYC).", "Our DFT code, r²SCAN single point with band energies, 2 runs (8 atoms, 48 k-points): 14 s (bands at 20 k-points) and 38 s (bands at 41 k-points) on 4 vCPUs.", "Our DFT code, HSE06 single point with band energies (8 atoms, 5×5×5 k-mesh, bands at 7 k-points): 2.3 min on 16 vCPUs (Intel Xeon).", "Our DFT code, r²SCAN single point with band energies (8 atoms, 5×5×5 k-mesh, bands at 4 k-points): 8 s on 4 vCPUs (AMD EPYC).", "Our DFT code, r²SCAN DFPT Γ-point phonons, permittivity and Born charges with their ground state (8 atoms, 5×5×5 k-mesh, further k-points of its own for the field's response): 36 s on 16 vCPUs (Intel Xeon).", "pydefect, finite-size charge corrections, 18 runs: 2 to 3 s each on 4 vCPUs (AMD EPYC), summing to 38 s.", "Its runs, timed or not, include those on the perfect crystal, and the semilocal search for the defect's structures."]}}